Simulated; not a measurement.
{"material": "Cd(0001) on ZrC(110) (rock salt structure)", "family": "metal films on conducting carbides and nitrides", "design": {"metal": "Cd(0001)", "substrate": "ZrC(110)"}, "interface": "Cd(0001) on ZrC(110) (rock salt structure)", "metal_structure": "hcp", "model": "A clean film on a clean face, at 0 K. It is strained to a common cell with at least six of its atoms to a layer, and never to a smaller one or a multiple of that, even where the two lattices match, so it usually meets the face at many different sites. The work of adhesion is the work to part them, or twice the metal's surface energy if that is less. The contact angle follows from it by the Young–Dupré equation.", "method": "r²SCAN+rVV10 with PAW at 450 eV, in the DFT code. The learned potential PET-MAD searched for the face's reconstruction and the film's placing, and DFT relaxed the lowest that it found, with the ceramic's lower half held and the film's outer layers rigid. There is no dipole correction. The ceramic's surface energy is that of the lowest reconstruction that PET-MAD found in short searches of the face's smallest cell and of larger ones, by r²SCAN+rVV10, with its own PAW datasets and a smooth cutoff centred on 390 eV. It was relaxed on the slab's top, and the underside's share was taken off, so that the value is for a slab with it on both faces. A longer search might lower it. Each material's crystal, the ceramic's surface energy, the metal's and an insulator's band edges were calculated once beforehand, and aren't among this design's timed runs. The crystals and edges are from the DFT code, and a surface energy whose method isn't given above is from the DFT code.", "check_against_measurements": {"summary": "The work of adhesion was compared with published wetting, mostly read at second hand (Samsonov 1980, Xiao 1996, Nicholas 1998, Frage 2002, and others). Nearly all is of liquid drops, whose works were divided by 0.78, the median ratio of the liquids' measured tensions to the calculated surface energies. Only six pairs on these crystals were scored, too few for a verdict. Changes between Ag, Cu, Co and Ni on TiN were 0.89 J/m² off, against 1.68 for predicting none. The one change of substrate was 2.7 J/m² off, against a single doubtful angle for Co on ZrN, so the least change is supported only for a change of metal. On TiN and TiC, Ag, Cu, Co and Sn came out 0.5 to 1.2 J/m² too high. Pairs that reacted in the laboratory or were disputed were left out, though some are allowed here, such as Co on TiC. The angle was not scored, and the height is unchecked. Those six are all on the rock salt structure. Two that were found later, Cu on Mo₂C and Ag on Ti₂SnC, were missed by 0.1 and 0.2 J/m². The second was calculated to wet fully, so its value is just twice silver's surface energy. The other structures are unchecked, as are films of Sb, Bi and compounds.", "properties": {"work of adhesion": {"bar": "missed, with an error in a change of 1.30 J/m² where at most 0.45 was allowed, on 4 independent changes where 8 were needed", "least_change_taken_as_resolved": "1.5 J/m²"}}}, "caution": "Some of these results are doubtful; see the notes after them.", "work_of_adhesion_J_per_m2": null, "work_to_part_J_per_m2": null, "work_to_part_before_sides_relax_J_per_m2": null, "work_to_part_by_PET_MAD_J_per_m2": null, "given_back_as_sides_relax_J_per_m2": null, "contact_angle_degrees": null, "metal_surface_energy_J_per_m2": 0.46, "ceramic_surface_energy_mean_of_both_faces_J_per_m2": 3.29, "first_layer_above_highest_ceramic_atom_angstrom": 2.3, "first_layer_to_nearest_ceramic_atom": {"Cd–Zr": {"least_angstrom": 3.17, "mean_angstrom": 3.26, "film_atoms": 10, "film_atoms_near_the_least": 10, "near_means_within_angstrom": 0.35}, "Cd–C": {"least_angstrom": 2.3, "mean_angstrom": 3.18, "film_atoms": 10, "film_atoms_near_the_least": 5, "near_means_within_angstrom": 0.35}}, "in_the_top_angstrom_of_a_cell_of_the_bare_face": "1 C and 1 Zr, for the reconstruction under the film", "area_angstrom2": 78.2, "film_principal_strains": [0.0601, -0.0336], "angle_as_laid_between_film_shortest_in_plane_bond_and_face_shortest_repeat_degrees": 17.4, "k_mesh": [3, 3, 1], "structure_relaxed_by_PET_MAD": {"cell_angstrom": [[-6.651, 4.703, 0.0], [-3.326, -9.406, 0.0], [0.0, 0.0, 28.457]], "elements": ["Zr", "Zr", "Zr", "Zr", "Zr", "C", "C", "C", "C", "C", "Zr", "Zr", "Zr", "Zr", "Zr", "C", "C", "C", "C", "C", "Zr", "Zr", "Zr", "Zr", "Zr", "C", "C", "C", "C", "C", "Zr", "Zr", "Zr", "Zr", "Zr", "C", "C", "C", "C", "C", "Zr", "Zr", "Zr", "Zr", "Zr", "C", "C", "C", "C", "C", "Cd", "Cd", "Cd", "Cd", "Cd", "Cd", "Cd", "Cd", "Cd", "Cd", "Cd", "Cd", "Cd", "Cd", "Cd", "Cd", "Cd", "Cd", "Cd", "Cd", "Cd", "Cd", "Cd", "Cd", "Cd", "Cd", "Cd", "Cd", "Cd", "Cd", "Cd", "Cd", "Cd", "Cd", "Cd", "Cd", "Cd", "Cd", "Cd", "Cd"], "positions_angstrom": [[-4.986, -2.35, 5.546], [-4.986, 2.353, 5.546], [-1.66, -2.35, 5.546], [-4.986, -7.053, 5.546], [-8.311, -2.35, 5.546], [-4.989, -4.703, 5.5], [-4.989, -0.0, 5.5], [-1.664, -4.703, 5.5], [-1.664, -0.0, 5.5], [-8.315, -4.703, 5.5], [-6.65, -4.702, 7.051], [-6.65, 0.001, 7.051], [-3.324, -4.702, 7.051], [-3.324, 0.001, 7.051], [-9.976, -4.702, 7.051], [-6.65, -2.35, 7.003], [-6.65, 2.353, 7.003], [-3.324, -2.35, 7.003], [-6.65, -7.053, 7.003], [-3.324, -7.053, 7.003], [-4.988, -2.352, 8.739], [-4.988, 2.352, 8.739], [-1.663, -2.352, 8.739], [-4.988, -7.054, 8.739], [-8.314, -2.352, 8.739], [-4.988, -4.703, 8.739], [-4.988, -0.0, 8.739], [-1.663, -4.703, 8.739], [-1.663, 0.0, 8.739], [-8.314, -4.703, 8.739], [-6.654, -4.707, 10.419], [-6.653, 0.001, 10.419], [-3.328, -4.705, 10.416], [-3.33, 0.001, 10.422], [-9.978, -4.706, 10.42], [-6.652, -2.355, 10.471], [-6.65, 2.349, 10.471], [-3.327, -2.353, 10.472], [-6.655, -7.058, 10.473], [-3.328, -7.059, 10.47], [-4.993, -2.36, 11.983], [-4.991, 2.352, 11.998], [-1.665, -2.353, 11.986], [-4.99, -7.054, 11.99], [-8.315, -2.348, 11.984], [-4.983, -4.7, 11.981], [-4.992, -0.011, 11.994], [-1.666, -4.706, 11.975], [-1.663, -0.004, 11.989], [-8.31, -4.7, 11.991], [-9.97, -0.008, 13.576], [-6.664, 0.039, 13.57], [-13.445, 2.332, 14.95], [-10.364, -2.317, 15.04], [-6.632, -4.759, 13.57], [-13.3, -4.752, 13.568], [-9.977, -4.661, 13.569], [-13.452, -2.435, 15.041], [-12.944, -7.088, 15.036], [-9.801, -6.972, 15.039], [-12.455, -0.21, 16.562], [-9.657, -1.462, 17.668], [-6.651, -2.271, 17.763], [-12.024, -3.311, 17.52], [-8.922, -4.367, 16.517], [-14.498, -5.014, 16.421], [-11.323, -6.148, 17.52], [-8.307, -7.015, 17.671], [-10.393, 1.48, 17.656], [-10.976, -9.154, 16.501], [-10.927, -0.178, 20.172], [-7.934, -1.119, 20.172], [-11.592, 2.644, 20.172], [-10.262, -3.0, 20.172], [-7.269, -3.94, 20.172], [-12.589, -4.881, 20.172], [-9.596, -5.822, 20.172], [-13.254, -2.059, 20.172], [-11.924, -7.703, 20.172], [-8.931, -8.643, 20.172], [-12.7, -0.492, 22.957], [-9.707, -1.432, 22.957], [-6.714, -2.373, 22.957], [-12.035, -3.313, 22.957], [-9.042, -4.254, 22.957], [-14.363, -5.195, 22.957], [-11.37, -6.135, 22.957], [-8.377, -7.076, 22.957], [-10.372, 1.39, 22.957], [-10.705, -8.957, 22.957]]}, "structure_relaxed_by_DFT": {"cell_angstrom": [[-6.651, 4.703, 0.0], [-3.326, -9.406, 0.0], [0.0, 0.0, 28.457]], "elements": ["Zr", "Zr", "Zr", "Zr", "Zr", "C", "C", "C", "C", "C", "Zr", "Zr", "Zr", "Zr", "Zr", "C", "C", "C", "C", "C", "Zr", "Zr", "Zr", "Zr", "Zr", "C", "C", "C", "C", "C", "Zr", "Zr", "Zr", "Zr", "Zr", "C", "C", "C", "C", "C", "Zr", "Zr", "Zr", "Zr", "Zr", "C", "C", "C", "C", "C", "Cd", "Cd", "Cd", "Cd", "Cd", "Cd", "Cd", "Cd", "Cd", "Cd", "Cd", "Cd", "Cd", "Cd", "Cd", "Cd", "Cd", "Cd", "Cd", "Cd", "Cd", "Cd", "Cd", "Cd", "Cd", "Cd", "Cd", "Cd", "Cd", "Cd", "Cd", "Cd", "Cd", "Cd", "Cd", "Cd", "Cd", "Cd", "Cd", "Cd"], "positions_angstrom": [[-4.986, -2.35, 5.546], [-4.986, 2.353, 5.546], [-1.66, -2.35, 5.546], [-4.986, -7.053, 5.546], [-8.311, -2.35, 5.546], [-4.989, -4.703, 5.5], [-4.989, -0.0, 5.5], [-1.664, -4.703, 5.5], [-1.664, -0.0, 5.5], [-8.315, -4.703, 5.5], [-6.65, -4.702, 7.051], [-6.65, 0.001, 7.051], [-3.324, -4.702, 7.051], [-3.324, 0.001, 7.051], [-9.976, -4.702, 7.051], [-6.65, -2.35, 7.003], [-6.65, 2.353, 7.003], [-3.324, -2.35, 7.003], [-6.65, -7.053, 7.003], [-3.324, -7.053, 7.003], [-4.988, -2.352, 8.739], [-4.988, 2.352, 8.739], [-1.663, -2.352, 8.739], [-4.988, -7.054, 8.739], [-8.314, -2.352, 8.739], [-4.988, -4.703, 8.739], [-4.988, 0.0, 8.739], [-1.663, -4.703, 8.739], [-1.663, 0.0, 8.739], [-8.314, -4.703, 8.739], [-6.651, -4.706, 10.402], [-6.651, 0.002, 10.403], [-3.325, -4.704, 10.399], [-3.328, 0.001, 10.407], [-9.976, -4.704, 10.405], [-6.65, -2.353, 10.463], [-6.647, 2.353, 10.466], [-3.325, -2.351, 10.465], [-6.654, -7.057, 10.467], [-3.327, -7.056, 10.464], [-4.991, -2.36, 11.984], [-4.989, 2.354, 11.996], [-1.663, -2.351, 11.987], [-4.988, -7.055, 11.99], [-8.309, -2.348, 11.98], [-4.986, -4.694, 11.968], [-4.994, -0.012, 11.986], [-1.662, -4.709, 11.964], [-1.662, -0.0, 11.983], [-8.306, -4.695, 11.981], [-9.972, -0.004, 13.567], [-6.665, 0.035, 13.577], [-13.426, 2.325, 14.976], [-10.427, -2.299, 15.039], [-6.622, -4.755, 13.581], [-13.31, -4.76, 13.576], [-9.964, -4.642, 13.575], [-13.463, -2.449, 15.037], [-12.893, -7.097, 15.033], [-9.793, -6.948, 15.036], [-12.702, -0.252, 16.724], [-9.633, -1.429, 17.628], [-6.637, -2.225, 17.747], [-11.99, -3.279, 17.527], [-9.103, -4.34, 16.623], [-14.338, -5.043, 16.558], [-11.372, -6.17, 17.531], [-8.332, -7.028, 17.634], [-10.431, 1.415, 17.594], [-10.887, -9.136, 16.503], [-10.915, -0.177, 20.104], [-7.922, -1.117, 20.104], [-11.58, 2.645, 20.104], [-10.25, -2.998, 20.104], [-7.257, -3.939, 20.104], [-12.578, -4.88, 20.104], [-9.585, -5.82, 20.104], [-13.243, -2.058, 20.104], [-11.913, -7.701, 20.104], [-8.92, -8.642, 20.104], [-12.689, -0.49, 22.889], [-9.696, -1.431, 22.889], [-6.703, -2.371, 22.889], [-12.024, -3.312, 22.889], [-9.031, -4.253, 22.889], [-14.352, -5.193, 22.889], [-11.359, -6.134, 22.889], [-8.366, -7.074, 22.889], [-10.361, 1.391, 22.889], [-10.694, -8.956, 22.889]]}, "notes_on_the_results": {"warnings": ["The first layer's atoms have moved sideways against one another by 1.2 Å in rms, so that layer has turned or rearranged under the rest of the film, and the results are for that structure.", "The film wasn't laid on the reconstruction whose surface energy is given, but on a costlier one. On the lower one its height, its structure and any barrier could differ a good deal."], "why_null": "Values of work_of_adhesion_J_per_m2, work_to_part_J_per_m2, work_to_part_before_sides_relax_J_per_m2, work_to_part_by_PET_MAD_J_per_m2, given_back_as_sides_relax_J_per_m2 and contact_angle_degrees that aren't known to be sound are left out."}, "run_times": ["search of a film's placings with PET-MAD (90 atoms): 69 s on 16 vCPUs (Intel Xeon).", "r²SCAN+rVV10 relaxation of a slab, 7 runs (40 to 90 atoms): 21 to 1,442 s each on 16 vCPUs (AMD EPYC, Intel Xeon)."]}